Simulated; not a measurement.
{"formula": "Sr14Sn3As12", "space_group": "R3", "property": "surface energy and band edges", "of": {"face": "(0 0 0 1)", "terminations": ["Sr, with 3 As (out of Sr3As3) at 0.15 Å and Sn at 1.17 Å beneath it as cut", "3 Sr (out of Sr3As3), with 3 As at 1.37 Å beneath it as cut"]}, "method": {"name": "r²SCAN+rVV10 on a slab", "program": "dft"}, "notes": ["The cut isn't flat, but goes round some atoms.", "The cut breaks 18.3 Sr–As (3.11 to 3.57 Å) and 0.7 Sr–Sn (3.23 Å) bonds per nm², for the two new faces together.", "The slab's two sides differ, so its energy and stress are their means, and any pair of numbers is in the order of the terminations.", "The slab is bare and stoichiometric. A learned potential (PET-OMat) chose its cut.", "The values leave out spin–orbit coupling.", "The remaining notes are on the crystal's structure and ground state.", "The gap in r²SCAN+rVV10 is typically 20 to 30% too narrow, by our tests."], "caution": "Some of these results are doubtful; see the notes after them.", "values": {"mean_surface_energy_J_per_m2": null, "ionisation_energy_eV": null, "electron_affinity_eV": null}, "structure": {"cell": {"a": 13.058, "c": 17.267}, "sites": [["Sr", "3a", 0, 0, 0], ["Sr", "3a", 0, 0, 0.2139], ["Sr", "9b", 0.0423, 0.4435, 0.8244], ["Sr", "9b", 0.046, 0.5951, 0.5825], ["Sr", "9b", 0.0476, 0.5972, 0.0881], ["Sr", "9b", 0.0721, 0.4771, 0.3423], ["Sn", "3a", 0, 0, 0.4011], ["Sn", "3a", 0, 0, 0.5653], ["Sn", "3a", 0, 0, 0.792], ["As", "9b", 0.1605, 0.7094, 0.768], ["As", "9b", 0.1671, 0.4629, 0.0086], ["As", "9b", 0.1694, 0.7205, 0.2627], ["As", "9b", 0.1705, 0.4564, 0.5278]], "relaxed_in": "r²SCAN+rVV10", "starting_structure": "a calculated one from the Materials Project", "slab": {"atoms": 87, "thickness_A": 17.3, "surface_cell": {"a": 13.06, "b": 13.06, "gamma": 120.0}}}, "ground_state": {"method": "r²SCAN+rVV10", "program": "dft", "energy_above_hull_meV_per_atom": 0, "magnetic_order": "none"}, "notes_on_the_results": {"notes": ["As cut, the slab has an electric field inside, from a polar cut or from charge that passes between its sides, and it wasn't relaxed. Another termination of this face needn't have one. Such a field tilts a slab's levels, and makes its energy depend on its thickness. So its figures are unreliable, and none is given as a value."], "on_the_method": {"known_error": "None applies, since it gives no value."}}, "run_times": {"this_property": ["The learned potential PET-OMat, first guess at the structure, which DFT may not use (29 atoms): 10 s on 4 vCPUs (AMD EPYC).", "The learned potential PET-OMat, screening and relaxations of candidate slabs, 4 runs (at most 128 atoms): from 2.3 min (1 face) to 4.8 min (13 faces) on 16 vCPUs, summing to 14 min.", "r²SCAN+rVV10 single point, 28 runs: from 12 s (29 atoms, 3×3×3 k-mesh) to 8.3 min (87 atoms, 30 k-points, cell with vacuum) on 16 vCPUs (AMD EPYC), summing to 85 min.", "r²SCAN+rVV10 single point, 2 runs: 78 s (29 atoms, 36 k-points) and 2.8 min (58 atoms, 9 k-points, cell with vacuum) on 4 vCPUs (AMD EPYC).", "r²SCAN+rVV10 single point (174 atoms, 15 k-points, cell with vacuum): 10 min on 32 vCPUs (AMD EPYC).", "r²SCAN+rVV10 relaxation in a fixed cell, 5 runs (cell with vacuum): from 77 s (58 atoms, 4 k-points, 6 steps) to 7.0 min (87 atoms, 12 k-points, 7 steps) on 16 vCPUs, summing to 17 min.", "r²SCAN+rVV10 single point with band energies, 2 runs: 14 s (29 atoms, 3×3×3 k-mesh, bands at 1 k-point) and 4.0 min (87 atoms, 9 k-points, bands at 14 k-points, cell with vacuum) on 16 vCPUs (AMD EPYC).", "HSE06 single point with band energies (29 atoms, 3×3×3 k-mesh, bands at 3 k-points): 2.0 min on 32 vCPUs (AMD EPYC).", "HSE06 single point, 2 runs (58 atoms, cell with vacuum): 3.7 min (4 k-points) and 10 min (6 k-points) on 16 vCPUs (AMD EPYC).", "Together these used 42 vCPU-hours.", "These runs were for 8 cuts of its faces together."]}}